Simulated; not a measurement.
{"formula": "Ca5Sn3", "space_group": "P6_3/mcm", "property": "Bader charges", "method": {"name": "r²SCAN, with Bader's analysis of the density", "program": "our DFT code", "known_error": "In our tests on over 100 crystals, our DFT code's and VASP's mean charges of an element differed by 0.01 e in the median, and by about 0.3 e at most, in perchlorates, where our DFT code's match a calculation with all the electrons."}, "notes": ["A Bader charge is not an oxidation state: in a salt it's usually smaller, and in an alloy it also counts how the atoms share the space.", "Our own script averages the atoms' charges, and gives any maximum of the density on a bond between two like atoms of a non-metal or metalloid to those atoms.", "Electrons between the atoms, as in an electride, count as an atom's unless the density has a maximum there.", "The values leave out spin–orbit coupling."], "caution": "The crystal's structure or ground state is in some doubt; see the notes after the results.", "values": {"mean_charges_e": {"Ca": 1.34, "Sn": -2.23}, "mean_basin_volumes_Å3": {"Ca": 17.0, "Sn": 57.8}}, "structure": {"cell": {"a": 9.348, "c": 6.825}, "sites": [["Ca", "4d", "1/3", "2/3", 0], ["Ca", "6g", 0.2731, 0, 0.25], ["Sn", "6g", 0.6167, 0, 0.25]], "relaxed_in": "r²SCAN", "starting_structure": "a calculated one from the Open Quantum Materials Database"}, "ground_state": {"method": "r²SCAN", "program": "our DFT code", "energy_above_hull_meV_per_atom": 47, "magnetic_order": "none"}, "notes_on_the_results": {"notes": ["The remaining notes are on the crystal's structure and ground state.", "Another structure of this formula, one from the Materials Project in space group I4/mcm, lies 41 meV per atom below the crystal."]}, "run_times": {"this_property": ["Our DFT code, r²SCAN single point with Bader charges (16 atoms, 216 k-points): 60 s on 4 vCPUs (Intel Xeon)."]}}